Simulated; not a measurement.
{"formula": "Sr3N2", "space_group": "R-3c", "property": "refractive index and optical absorption", "method": {"name": "r²SCAN by independent particles, moved to HSE06's gap, without excitons, local fields, phonons or spin–orbit coupling", "program": "dft", "known_error": "In our tests on 54 crystals with direct gaps over 1.2 eV, it missed the refractive index measured below the gap by 3% on average, while Abbe numbers were about a quarter too high, and absorption near the edge was often only half the measured."}, "notes": ["The onsets share the error of HSE06's gap. In our tests on 150 semiconductors to which it gave 1 to 4 eV, HSE06 missed the measured gap by 0.3 eV on average, and was up to about 1 eV too narrow in ionic ones."], "caution": "Some of these results are doubtful; see the notes after them.", "structure": {"cell": {"a": 6.627, "c": 17.766}, "sites": [["Sr", "18e", 0.299, 0, 0.25], ["N", "12c", 0, 0, 0.1461]], "relaxed_in": "r²SCAN", "starting_structure": "a calculated one from the Alexandria database"}, "values": {"refractive_index_at_long_wavelengths": 2.52, "electronic_permittivity": 6.33, "refractive_index_at_589_nm": 2.84, "refractive_index_at_589_nm_by_polarisation": {"across c": 2.74, "along c": 3.04}, "birefringence_at_long_wavelengths": 0.283, "birefringence_at_589_nm": 0.307, "abbe_number": null, "onset_of_direct_absorption_at_1_per_μm_eV": 1.22, "onset_above_band_gap_eV": 0.21, "onset_of_direct_absorption_at_10_per_μm_eV": 2.29, "direct_absorption_at_589_nm_per_μm": 7.3, "efficiency_of_an_ideal_solar_cell_0.5_μm_thick_by_direct_absorption_percent": 25.9}, "ground_state": {"method": "r²SCAN", "program": "dft", "energy_above_hull_meV_per_atom": 37, "magnetic_order": "none"}, "notes_on_the_results": {"notes": ["Every transition is moved up by 0.46 eV, which makes the least direct gap 1.15 eV, as in HSE06. The band gap in HSE06 is 1.01 eV, and without phonons nothing is absorbed between the two.", "The transition across r²SCAN's least direct gap, at Γ, is weak: its Kane energy 2|p|²/m is 0.63 eV, as a mean over polarisations (0.95 across c and 0.00 along c). That is summed over the 2 transitions within about 0.03 eV of the lowest. The first transition at that point whose mean Kane energy is 1 eV or more lies 0.21 eV higher.", "Some polarisation reaches 1 per μm at 1.17 eV, and at 1.33 eV all of them do, a spread of 0.16 eV. By axis, it is first reached at 1.17 eV across c and 1.33 eV along c.", "Up to 8 eV, the mean ε₂, smoothed by 0.1 eV, has peaks of 6.0 at 3.4 eV, 6.5 at 4.1 eV and 6.7 at 4.9 eV.", "Light of 589 nm lies above the direct gap, so the index there is the real part of a complex one, which we haven't tested and which can change fast with the wavelength. The mean index rises by 0.2034 from 656 to 486 nm, for an Abbe number of 9.0, which doesn't count, since the crystal absorbs at or near those wavelengths.", "Sunlight (AM1.5G) offers 47.4 mA/cm² above the band gap of 1.01 eV, of which a film 500 nm thick on a mirror, with no reflection at its front, absorbs 39.0 by direct transitions. With only the radiative loss of a perfect absorber with that gap, a film's efficiency would be 25.9%.", "The remaining notes are on the crystal's structure and ground state.", "Another structure of this formula, one from the Materials Project in space group Ia-3, lies 17 meV per atom below the crystal.", "At its size, the gap in r²SCAN is typically 20 to 40% too narrow, by our tests, and can be under half the real one."]}, "run_times": {"this_property": ["HSE06 single point with band energies (10 atoms, 4×4×4 k-mesh, bands at 1 k-point): 13 s on 16 vCPUs (AMD EPYC).", "r²SCAN single point with independent-particle optics (10 atoms, 162 k-points, 81-point k-mesh for the optics, 113 bands, k·p interpolation between the k-points): 22 s on 4 vCPUs (AMD EPYC).", "r²SCAN single point with independent-particle optics (10 atoms, 162 k-points, 1 k-point for the optics, 45 empty bands): 10 s on 4 vCPUs (AMD EPYC).", "Together these used 5.6 vCPU-minutes."]}}